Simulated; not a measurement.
{"step": "Al(iPr-amd)(C2H5)2* → Al(iPr-amd)(C2H5)* + C2H5*", "abbreviations": {"iPr-amd": "N,N'-diisopropylacetamidinate, C8H17N2"}, "face": "NiAl(110)", "about": "Part of a network of reactions for the thermal atomic layer deposition of NiAl on itself. The slab was cut from the crystal at rev-vdW-DF2's lattice (a = 2.881 Å), and is 6.2 Å thick, with its lowest 50% of atoms held and Al and Ni outermost. In rev-vdW-DF2 it had the lowest surface energy of 8 endings of 5 low-index faces that aren't polar, each in its smallest cell, at chemical potentials midway between those of the film's equilibria with its two neighbouring solids. In rev-vdW-DF2's tests of this slab with Cl, CO and an adatom, a finer k-mesh than the energies' moved an energy of adsorption by up to 0.02 eV (1.2%), a wider cell (where the site was the same) by 0.01 eV (1.1%), and more held layers by 0.04 eV (2.9%), where the percentages are of those energies' mean size.", "method": "Plane-wave PAW DFT in our DFT code. rev-vdW-DF2 made the structures and vibrations, from starts that learned potentials proposed, and r²SCAN+rVV10, optB88-vdW and RPBE are single points on those structures. optB88-vdW is close kin to rev-vdW-DF2, so their agreement shows little, and RPBE has no dispersion, so it binds large fragments too weakly. A star marks what is adsorbed. Each fragment is alone in its cell on a clean face, where a film that grows is crowded and rough. Energies are electronic, with no zero-point energy unless they say so. The slab is Al56Ni56, with its lowest 56 atoms held, in a cell of 1.64 nm² by 27.5 Å, with a dipole correction. Its k-mesh is 2×2 shifted for structures and 3×3 for energies, which are extrapolated from a Gaussian smearing of 0.2 eV. Each energy had a search for lower electronic states. rev-vdW-DF2's also tested for a magnet, and the other methods have spin only where it found one. Wavenumbers are with the slab held still, so by the reduced mass the stretch of a bond to one of its atoms is too low, by up to about half where that atom is much the lighter. Reactants and products are each at their lowest found, and apart, from runs that aren't among those timed here. Free molecules and solids were relaxed in rev-vdW-DF2 too, in cells and meshes of their own, and each method has one cutoff for them and the slab. Atoms count as bonded within 1.22 times the sum of their covalent radii plus 0.1 Å, and hollows of different stacking aren't told apart.", "search": "The learned potential PET-MAD began 18 scans and 40 guesses with the bonds half made, and refined the lowest, which it also tried at 24 other places. Another learned potential climbed from 32 copies of the lowest tops. DFT tried 4 of the lowest paths, and a lower one may exist. Moves between sites and conformers are taken to be faster than the step. One calculator jumped between all these structures, which is the likely cause of any warning on its trajectory's energy.", "known_errors": ["Against 15 barriers of small molecules on Ru, Rh, Ir and NiAl, derived from measurements (three are those of functionals that match molecular beams, one of them RPBE), the mean absolute error was 0.41 eV (46% of the mean size) in rev-vdW-DF2, 0.50 (55%) in r²SCAN+rVV10, 0.35 (39%) in optB88-vdW and 0.16 (18%) in RPBE. On average rev-vdW-DF2 put the 7 from the gas 0.56 eV (77%) too low, the 5 splittings on the surface 0.29 eV (31%) too low and the 3 recombinations 0.28 eV (22%) too high. In rev-vdW-DF2, 29 differences between them of over 0.2 eV (0.87 on average) were 58% off, and 86% had the right sign. So rev-vdW-DF2 missed our pass mark (0.2 eV and 25%, with differences under 50% off and 85% right in sign). RPBE met it. Trends between faces are barely tested. No measured case had a halogen, a precursor or a large ligand, or was on Mo or a silicide.", "In all 26 whole reactions that were checked against tabulated enthalpies (of metal halides, carbonyls and RuO₄), all four methods put the way from the gaseous precursor to the film too far uphill, by a mean 1.6 to 1.9 eV a molecule (47% to 57% of the mean size). Their spread doesn't show this error, and how it's shared among the steps is unknown.", "A random 162 steps were searched again on PET-MAD alone, about three times as hard and from another seed. In rev-vdW-DF2 its top was over 0.1 eV lower (about 14% of a typical barrier) in 24, and that much higher in 11. Only 10 of the lower ones were converged saddles that lead to the products, and those were at most 0.5 eV lower.", "As a test of the program alone, VASP made r²SCAN+rVV10 single points on the same structures for 1099 steps of smaller fragments without spin. Its barriers differed from our DFT code's by a mean 0.004 eV (0.6% of their mean size), and by at most 0.03."], "outcome": "The top is a saddle that was converged on DFT's forces, with a negative curvature along its mode. DFT relaxations from its two sides gave the structures before and after it. Those could stop at 0.05 eV/Å, so either may be a shelf and no true minimum.", "top_above_the_reactants_eV": {"rev-vdW-DF2": 0.79, "r²SCAN+rVV10": 0.76, "optB88-vdW": 0.85, "RPBE": 1.27, "range": "0.51 eV, 56% of their mean size (0.09 eV without RPBE)"}, "top_above_the_free_molecule_eV": {"rev-vdW-DF2": -0.14, "r²SCAN+rVV10": -0.23, "optB88-vdW": -0.29, "RPBE": 1.69, "range": "1.98 eV, 337% of their mean size (0.15 eV without RPBE)", "signs": "differ, but only by RPBE's"}, "reaction_energy_eV": {"rev-vdW-DF2": -0.38, "r²SCAN+rVV10": -0.46, "optB88-vdW": -0.3, "RPBE": 0.29, "range": "0.75 eV, 210% of their mean size (0.16 eV without RPBE)", "signs": "differ, but only by RPBE's"}, "rates": {"about": "By transition-state theory, at kT/h over the highest in free energy of the top and the two sides, with no tunnelling, diffusion or count of equivalent paths. Where two fragments meet, a constant is per site, and is to be multiplied by both coverages. The adsorbate's atoms vibrate harmonically on a rigid slab, with imaginary modes and those under 50 cm⁻¹ raised to that, which understates the entropy of what is loosely bound.", "°C": [200, 300, 400], "forward": {"rev-vdW-DF2_zero_point_change_to_the_top_eV": 0.02, "rev-vdW-DF2_prefactor_over_the_top_at_300_°C_per_s": "1.8e+11", "log10_rate_constant_per_s": {"rev-vdW-DF2": [2.6, 4.1, 5.1], "r²SCAN+rVV10": [2.9, 4.4, 5.4], "optB88-vdW": [2.0, 3.6, 4.7], "RPBE": [-2.5, -0.1, 1.6], "range": [5.4, 4.5, 3.8], "range_without_RPBE": [0.9, 0.8, 0.7]}}, "backward": {"rev-vdW-DF2_zero_point_change_to_the_top_eV": 0.01, "rev-vdW-DF2_prefactor_over_the_top_at_300_°C_per_s": "4.2e+12", "log10_rate_constant_per_s": {"rev-vdW-DF2": [0.0, 2.2, 3.8], "r²SCAN+rVV10": [-0.5, 1.8, 3.4], "optB88-vdW": [0.2, 2.4, 3.9], "RPBE": [2.1, 3.9, 5.2], "range": [2.6, 2.1, 1.8], "range_without_RPBE": [0.7, 0.6, 0.5]}}, "from_the_gas": {"about": "Of an ideal gas that is trapped at every collision, and then either leaves or takes this step, on 15 sites a nm².", "collisions_per_site_and_s_at_10_Pa": [5400.0, 4900.0, 4500.0], "log10_chance_per_collision": {"rev-vdW-DF2": [-6.7, -6.8, -6.9], "r²SCAN+rVV10": [-5.8, -6.1, -6.2], "optB88-vdW": [-5.1, -5.5, -5.7], "RPBE": [-26.2, -22.9, -20.6], "range": [21.1, 17.4, 14.9], "range_without_RPBE": [1.6, 1.3, 1.2]}}}, "in_rev-vdW-DF2": {"apart": {"Al(iPr-amd)(C2H5)2*": "no bond to the slab", "Al(iPr-amd)(C2H5)*": "Al to 1 Al and 1 Ni; N to 1 Al", "C2H5*": "C to 1 Al"}, "along_the_path": {"before": {"eV_against_the_top_on_the_structures_mesh": -0.77, "parting_Al1–C9_Å": 2.0, "bonded": "no bond to the slab"}, "top": {"eV_against_the_top_on_the_structures_mesh": 0.0, "parting_Al1–C9_Å": 2.58, "bonded": "C to 1 Al"}, "after": {"eV_against_the_top_on_the_structures_mesh": -0.93, "parting_Al1–C9_Å": 3.65, "bonded": "Al to 1 Al and 1 Ni; C to 1 Al"}}, "at_the_top": {"bonds_to_the_slab_Å": {"C9–Al(s)": [2.08]}, "own_bonds_Å": {"Al1–C2": 1.97, "C2–C5": 1.54, "C9–C12": 1.52, "Al1–C20": 2.35, "C16–C20": 1.49, "Al1–N21": 1.92, "C20–N21": 1.35, "N21–C22": 1.46, "C22–C24": 1.53, "C22–C28": 1.52, "Al1–N32": 1.93, "C20–N32": 1.34, "N32–C33": 1.47, "C33–C35": 1.53, "C33–C39": 1.53}, "bader_charge_e": -0.15, "bader_charges_e": {"Al1": 2.23, "C2": -0.66, "C5": 0.03, "C9": -0.62, "C12": 0.03, "C16": 0.01, "C20": 0.95, "N21": -1.37, "C22": 0.37, "C24": 0.03, "C28": 0.01, "N32": -1.38, "C33": 0.36, "C35": 0.01, "C39": 0.02}, "work_function_eV": {"clean": 4.87, "with_it": 3.81}, "largest_move_of_a_slab_atom_Å": 0.19, "wavenumbers_cm-1": "70i 29 37 46 53 62 64 72 84 94 99 108 112 134 141 152 170 178 191 199 211 221 227 246 252 278 288 302 311 315 354 367 397 431 445 452 485 547 574 605 627 642 722 786 817 831 870 885 903 906 909 920 929 934 938 980 993 1006 1009 1032 1061 1103 1112 1126 1147 1156 1167 1176 1215 1237 1296 1302 1307 1323 1344 1346 1348 1351 1360 1366 1370 1373 1390 1397 1414 1426 1429 1431 1431 1434 1439 1442 1444 1448 1451 1454 1457 1459 1472 2791 2816 2862 2911 2916 2919 2921 2927 2934 2944 2946 2948 2969 2977 2979 2984 2989 2993 2998 3006 3007 3012 3013 3014 3027 3030 3041", "structure_Å": "Al1 0.00 0.00 3.44; C2 -0.16 1.38 4.83; H3 -1.20 1.74 4.92; H4 0.42 2.25 4.49; C5 0.36 0.90 6.20; H6 1.40 0.55 6.14; H7 -0.24 0.06 6.59; H8 0.33 1.70 6.96; C9 -2.14 0.77 2.24; H10 -1.41 1.58 2.39; H11 -1.67 -0.24 2.20; C12 -3.33 0.86 3.19; H13 -3.06 0.73 4.25; H14 -3.82 1.84 3.08; H15 -4.08 0.09 2.95; C16 1.94 -3.31 3.50; H17 1.32 -4.10 3.06; H18 2.21 -3.62 4.52; H19 2.85 -3.22 2.90; C20 1.20 -2.02 3.51; N21 -0.15 -1.91 3.59; C22 -1.06 -3.03 3.82; H23 -0.84 -3.82 3.08; C24 -0.89 -3.61 5.23; H25 -1.58 -4.45 5.38; H26 0.13 -3.97 5.41; H27 -1.11 -2.83 5.99; C28 -2.49 -2.57 3.62; H29 -3.19 -3.40 3.78; H30 -2.75 -1.77 4.34; H31 -2.66 -2.19 2.60; N32 1.75 -0.80 3.37; C33 3.18 -0.48 3.45; H34 3.69 -0.90 2.56; C35 3.31 1.05 3.42; H36 2.78 1.48 2.56; H37 2.91 1.49 4.34; H38 4.37 1.34 3.33; C39 3.87 -1.03 4.70; H40 3.91 -2.12 4.72; H41 4.90 -0.66 4.73; H42 3.35 -0.68 5.61; Al(s) -2.45 0.96 0.19"}}, "notes": ["Whatever has over nine atoms other than H is in a wider cell than the rest. Each energy is taken against its own cell's clean slab.", "In RPBE the reactant lies above the free molecule at this structure, so that method's rates here mean little.", "No barrier was sought between the gas and its adsorbed state."], "run_times": ["a search for a fragment's poses with the learned potential PET-MAD (154 atoms): 1,363 s on 16 vCPUs (AMD EPYC).", "a search for a step's saddles with the learned potential PET-MAD (154 atoms): 3,311 s on 16 vCPUs (Intel Xeon).", "rev-vdW-DF2 search for a saddle and its ends in our DFT code, with the learned potential PET-MAD choosing the steps, 2 runs (154 atoms): 1,306 to 2,870 s each on 16 vCPUs (AMD EPYC, Intel Xeon).", "rev-vdW-DF2 relaxation of a slab in our DFT code (112 atoms): 39 s on 16 vCPUs (AMD EPYC).", "rev-vdW-DF2 single point on a slab in our DFT code, with a search for lower electronic states, 3 runs (112 to 154 atoms): 33 to 1,273 s each on 16 vCPUs (AMD EPYC, Intel Xeon).", "r²SCAN+rVV10 single point on a slab in our DFT code, with a search for lower electronic states, 2 runs (112 to 154 atoms): 213 to 344 s each on 16 vCPUs (AMD EPYC).", "optB88-vdW single point on a slab in our DFT code, with a search for lower electronic states, 2 runs (112 to 154 atoms): 73 to 102 s each on 16 vCPUs (AMD EPYC).", "RPBE single point on a slab in our DFT code, with a search for lower electronic states, 2 runs (112 to 154 atoms): 48 to 106 s each on 16 vCPUs (AMD EPYC).", "searches for saddles and their ends with a learned potential, and not DFT (154 atoms): 22 s on one shared H100.", "rev-vdW-DF2 force constants of an adsorbate by finite differences in our DFT code, 7 runs (154 atoms): 926 to 3,790 s each on 16 vCPUs (AMD EPYC, Intel Xeon)."]}